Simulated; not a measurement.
{"formula": "CuPd2PtO6", "space_group": "Cmmm", "property": "orbital make-up of the electronic states", "method": {"name": "r²SCAN+U (U = 3 eV on Cu), with Löwdin's projections of the states", "program": "our DFT code", "known_error": "In our tests on eleven compounds of Cr to Ni, VASP's U, which acts on other orbitals than our DFT code's, gave the d states 1 to 9 points more of the valence edge, in one made the lowest empty state another band's, and moved the d states' centre up by up to 0.4 eV and the anion's p down by up to 0.6 in the five where those were compared, while another choice of orbitals often changes a share by 10 to 60% of itself."}, "notes": ["Our DFT code projects the states on free atoms' orbitals, made orthogonal by Löwdin's method, and our own script averages over energy, so counts and shares are approximate.", "A shell's centre is the mean energy of the middle 80% of its filled states, over all its element's atoms, and its marks are the means around their 10% and 90% points. Its count includes its share of the bonds, so a formally empty shell has one too.", "What a shell has below the lowest energy that is counted, as in the 2s bands of N, O and F, is left out, so its count can be short.", "Energies are from the Fermi level, and states are counted down to −12 eV. A shell may have gaps between its marks, so its centre is a mean and needn't be a level. Weight in a distant band can pull a mark far out, and the centre too.", "The U lowers the filled states of the shell that it acts on and raises the empty ones, so these figures depend on its size.", "Densities of states are of both spins, and are converged to about 5%, except beside narrow peaks and in dips. Those at the Fermi level are averaged over about 0.1 eV, so beside a steep edge they take in its tail.", "The rest of the states lies in shells that aren't named, such as most elements' outer s, or in no orbital, as between the atoms. Most metals' empty p shells aren't projected on, so their neighbours' counts and shares take in part of that weight.", "These states are calculated without spin–orbit coupling, which would split Pt 5d.", "The remaining notes are on the crystal's structure and ground state.", "r²SCAN+U can choose the wrong magnetic order, or give one to a crystal that really has none."], "caution": "The crystal's structure or ground state is in some doubt; see the notes after the results.", "values": {"filled_shells": {"Cu 3d": {"electrons_per_atom": 9.2, "centre_eV": -3.99, "lower_mark_eV": -6.0, "upper_mark_eV": -2.4}, "Pd 4d": {"electrons_per_atom": 8.0, "centre_eV": -4.43, "lower_mark_eV": -7.6, "upper_mark_eV": -1.9}, "Pt 5d": {"electrons_per_atom": 8.0, "centre_eV": -3.48, "lower_mark_eV": -7.6, "upper_mark_eV": -0.9}, "O 2p": {"electrons_per_atom": 4.9, "centre_eV": -4.68, "lower_mark_eV": -7.7, "upper_mark_eV": -1.7}}, "states_at_the_fermi_level_per_eV_per_atom": 0.15, "mean_states_per_eV_per_atom_in_ranges_from_the_fermi_level": {"−1.5 to 0 eV": 0.3, "−0.3 to 0 eV": 0.1, "0 to 0.3 eV": 0.14, "0 to 1.5 eV": 0.45}, "shares_at_the_fermi_level_percent": {"Pt 5d": 37, "O 2p": 21, "Cu 3d": 17, "Pd 4d": 15, "the rest": 10}, "states_at_the_fermi_level_per_eV_per_atom_of_its_element": {"Cu 3d": 0.25, "Pd 4d": 0.12, "Pt 5d": 0.56, "O 2p": 0.053}}, "structure": {"cell": {"a": 7.21, "b": 9.933, "c": 3.08}, "sites": [["Cu", "2a", 0, 0, 0], ["Pd", "4f", 0.25, 0.25, 0.5], ["Pt", "2b", 0.5, 0, 0], ["O", "4j", 0, 0.1449, 0.5], ["O", "8p", 0.2037, 0.3727, 0]], "relaxed_in": "r²SCAN+U (U = 3 eV on Cu)", "starting_structure": "a calculated one from the Open Quantum Materials Database"}, "ground_state": {"method": "r²SCAN+U", "program": "our DFT code", "energy_above_hull_meV_per_atom": 31, "magnetic_order": "ferromagnetic", "kind_of_order_is_decided_in_this_method": false}, "notes_on_the_results": {"notes": ["Within 1.5 eV of the Fermi level the density of states, per eV and atom and averaged over about 0.1 eV, is highest (0.83) at the lower end of that range. Within 1.5 eV of the Fermi level it is lowest (0.048) at −0.35 eV.", "The remaining notes are on the crystal's structure and ground state.", "The magnetic order is undecided, since the lowest states are too close to rank with confidence.", "The electrons with a U may settle in several states, and this is the lowest that a search found in this cell.", "The crystal comes out as a metal with its U, which suits insulators: a U favours moments, and an order of charges or orbitals that would open a gap can be missed."]}, "run_times": {"this_property": ["Our DFT code, r²SCAN+U single point with density of states (10 atoms, 432 k-points, 2,541-point k-mesh for the density of states, spin-polarised): 45 s on 16 vCPUs (AMD EPYC)."]}}